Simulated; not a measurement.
{"formula": "Sb2Se2S", "space_group": "R-3m", "property": "band gap", "method": {"name": "HSE06, without phonons or spin–orbit coupling, but for the values that name the coupling", "program": "dft"}, "notes": ["The change that spin–orbit coupling makes to the gap is from HSE06 made self-consistent with it.", "The gap with the coupling is the one to compare with measurement.", "In our tests on 16 gaps under 4 eV, HSE06 with the coupling was 0.2 eV narrower than measured on average, and it can be 1 eV narrower in an ionic crystal."], "caution": "Some of these results are doubtful; see the notes after them.", "structure": {"cell": {"a": 3.984, "c": 28.557}, "sites": [["Sb", "6c", 0, 0, 0.395], ["Se", "6c", 0, 0, 0.2169], ["S", "3a", 0, 0, 0]], "relaxed_in": "r²SCAN+rVV10", "starting_structure": "a calculated one from the Alexandria database"}, "values": {"band_gap_eV": 0.31, "gap_type": "direct", "valence_top_at": "Γ", "conduction_bottom_at": "Γ", "least_direct_gap_eV": 0.31, "band_gap_with_spin_orbit_eV": 0.18, "least_direct_gap_with_spin_orbit_eV": 0.18}, "measured": ["Measured on Sb2Se2S (alloy, Pnma): band gap 1.25 eV (nanostructure, optical absorption)."], "ground_state": {"method": "r²SCAN+rVV10", "program": "dft", "energy_above_hull_meV_per_atom": 24, "band_gap_eV": 0.12, "band_gap_with_spin_orbit_eV": 0.0, "magnetic_order": "none"}, "notes_on_the_results": {"notes": ["In so narrow a gap the coupling may have inverted the bands, which this calculation doesn't check.", "The remaining notes are on the crystal's structure and ground state.", "Learned potentials relaxed some other structures of this formula and put them higher, and DFT didn't calculate them, so one may still be lower."], "on_the_method": {"known_error": "In our tests on 27 semiconductors to which it gave under 1 eV, HSE06 missed the measured gap by 0.2 eV on average."}}, "run_times": {"this_property": ["HSE06 single point with band energies, 3 runs (5 atoms, 121 k-points, bands at 3 k-points): 30 to 46 s each on 16 vCPUs, summing to 1.8 min.", "HSE06+SOC single point (5 atoms, 121 k-points): 93 s on 16 vCPUs (AMD EPYC).", "HSE06+SOC single point with band energies, 2 runs (5 atoms, 121 k-points, bands at 3 k-points): 2.7 to 3.3 min each on 16 vCPUs (AMD EPYC).", "Together these used 2.5 vCPU-hours."]}}